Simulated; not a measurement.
{"formula": "ScFe2BC", "space_group": "Cmcm", "property": "orbital make-up of the electronic states", "method": {"name": "r²SCAN, with Löwdin's projections of the states", "program": "our DFT code", "known_error": "In our tests on 61 crystals, our DFT code and VASP agreed within 0.05 eV on a centre and 1 point on a share nine times in ten, but another choice of orbitals often changes a share by 10 to 60% of itself, and typically moves a centre by 0.1 eV, or by 0.3 for an early metal's d and 0.7 for a metal's p."}, "notes": ["Our DFT code projects the states on free atoms' orbitals, made orthogonal by Löwdin's method, and our own script averages over energy, so counts and shares are approximate.", "A shell's centre is the mean energy of the middle 80% of its filled states, over all its element's atoms, and its marks are the means around their 10% and 90% points. Its count includes its share of the bonds, so a formally empty shell has one too.", "Energies are from the Fermi level, and states are counted down to −12 eV, or −17 for Sc 3d, B 2p and C 2p. A shell may have gaps between its marks, so its centre is a mean and needn't be a level. Weight in a distant band can pull a mark far out, and the centre too.", "Densities of states are of both spins, and are converged to about 5%, except beside narrow peaks and in dips. Those at the Fermi level are averaged over about 0.1 eV, so beside a steep edge they take in its tail.", "The rest of the states lies in shells that aren't named, such as most elements' outer s, or in no orbital, as between the atoms. Most metals' empty p shells aren't projected on, so their neighbours' counts and shares take in part of that weight.", "The d shell of Sc is wide enough to take in part of the neighbours' states, so its weight in the filled states and at the Fermi level can be too high.", "The remaining notes are on the crystal's structure and ground state.", "r²SCAN puts the magnetic metals Cr, Fe and Co too low in energy beside many of their compounds, so one that has been made can seem unstable, most of all where that element is among its competing phases.", "r²SCAN can give a metal moments that are too large, or that the real one lacks, and can choose the wrong order."], "structure": {"cell": {"a": 3.259, "b": 10.097, "c": 6.523}, "sites": [["Sc", "4c", 0, 0.4593, 0.25], ["Fe", "8f", 0, 0.1737, 0.0609], ["B", "4c", 0, 0.7352, 0.25], ["C", "4a", 0, 0, 0]], "relaxed_in": "r²SCAN", "starting_structure": "a calculated one, made by putting other elements into a structure from the Materials Project or the Crystallography Open Database and relaxing it with the learned potential PET-OMat"}, "values": {"filled_shells": {"Sc 3d": {"electrons_per_atom": 1.8, "centre_eV": null, "lower_mark_eV": null, "upper_mark_eV": -0.5}, "Fe 3d": {"electrons_per_atom": 6.7, "centre_eV": -2.89, "lower_mark_eV": -5.2, "upper_mark_eV": -0.9}, "B 2p": {"electrons_per_atom": 2.7, "centre_eV": -3.68, "lower_mark_eV": -5.6, "upper_mark_eV": -1.3}, "C 2p": {"electrons_per_atom": 3.4, "centre_eV": -3.81, "lower_mark_eV": -5.5, "upper_mark_eV": -1.2}}, "states_at_the_fermi_level_per_eV_per_atom": 0.34, "mean_states_per_eV_per_atom_in_ranges_from_the_fermi_level": {"−1.5 to 0 eV": 0.56, "−0.3 to 0 eV": 0.39, "0 to 0.3 eV": 0.37, "0 to 1.5 eV": 0.56}, "shares_at_the_fermi_level_percent": {"Fe 3d": 61, "Sc 3d": 16, "B 2p": 9, "C 2p": 8, "the rest": 6}, "states_at_the_fermi_level_per_eV_per_atom_of_its_element": {"Sc 3d": 0.27, "Fe 3d": 0.52, "B 2p": 0.15, "C 2p": 0.13}}, "ground_state": {"method": "r²SCAN", "program": "our DFT code", "energy_above_hull_meV_per_atom": 75, "magnetic_order": "antiferromagnetic"}, "notes_on_the_results": {"notes": ["Part of Sc 3d lies far down, among the s bands, which pull its lower mark down to −8.8 eV, and can pull its centre too, which comes out at −3.03 eV, so neither is given as a value.", "Within 1.5 eV of the Fermi level the density of states, per eV and atom and averaged over about 0.1 eV, is highest (1.16) at the lower end of that range. Within 1.5 eV of the Fermi level it is lowest (0.33) at +0.05 eV."]}, "run_times": {"this_property": ["Our DFT code, r²SCAN single point with density of states (20 atoms, 264 k-points, 1,400-point k-mesh for the density of states, spin-polarised): 64 s on 16 vCPUs (AMD EPYC)."]}}